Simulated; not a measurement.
{"formula": "Ba2GdCl7", "space_group": "P2_1/c", "property": "surface energy and band edges", "of": {"face": "(0 0 1)", "termination": "Cl, with Ba at 0.16 Å, Cl at 0.36 Å and Cl at 0.51 Å beneath it as cut"}, "method": {"name": "r²SCAN+rVV10 on a slab, with HSE06 for the band edges that are marked so", "program": "dft", "known_error": "Magnets with a gap are untested, and on ten faces of other crystals ionisation energies were on average 0.8 eV too low in r²SCAN and 0.4 eV off in HSE06, and up to 1.7 and 1.1 too low."}, "notes": ["The slab was started in the crystal's magnetic order, and no other was tried at the face.", "The band edges are the crystal's own, and leave out the face's states in the gap.", "The moments are sizes, for each element's outermost atoms, however deep those lie. Each is within a sphere whose radius is about 0.4 of its atom's shortest bond, so a change in that bond at the face changes the value by that alone.", "The cut breaks 9.5 Ba–Cl (3.08 to 3.27 Å) and 1.9 Gd–Cl (2.71 Å) bonds per nm², for the two new faces together.", "The slab's atoms weren't shaken in DFT, so any distortion that orders the orbitals at the face may have been missed. In our tests with a U on six faces whose ions have a choice of orbitals, shaking lowered two surface energies, by 12 and 23%.", "The slab is bare and stoichiometric. A learned potential (PET-OMat, with Tb for Gd) chose its cut and starting positions, from which r²SCAN+rVV10 relaxed it, with its middle held. A reconstruction may have been missed.", "The remaining notes are on the crystal's structure and ground state.", "The gap of a halide in r²SCAN+rVV10 is typically 25 to 35% too narrow, by our tests.", "r²SCAN+rVV10 can choose the wrong magnetic order, or give one to a crystal that really has none."], "caution": "The crystal's structure or ground state is in some doubt; see the notes after the results.", "structure": {"cell": {"a": 6.763, "b": 15.57, "c": 10.53, "beta": 90.66}, "sites": [["Ba", "4e", 0.2361, 0.0616, 0.3248], ["Ba", "4e", 0.2369, 0.7209, 0.4486], ["Gd", "4e", 0.2825, 0.1266, 0.7839], ["Cl", "4e", 0.0087, 0.242, 0.305], ["Cl", "4e", 0.0104, 0.1044, 0.5843], ["Cl", "4e", 0.2077, 0.5433, 0.2873], ["Cl", "4e", 0.2171, 0.143, 0.0361], ["Cl", "4e", 0.3582, 0.57, 0.6221], ["Cl", "4e", 0.4954, 0.6036, 0.9297], ["Cl", "4e", 0.4963, 0.727, 0.2014]], "relaxed_in": "r²SCAN+rVV10", "starting_structure": "a measured one from the Crystallography Open Database", "slab": {"atoms": 80, "thickness_A": 21.1, "surface_cell": {"a": 6.76, "b": 15.57, "gamma": 90.0}}}, "values": {"surface_energy_J_per_m2": 0.44, "ionisation_energy_eV": 6.94, "electron_affinity_eV": 3.09, "ionisation_energy_hse06_eV": 7.5, "electron_affinity_hse06_eV": 1.51, "gap_at_face_eV": 3.52, "filled_surface_states_above_valence_top_eV": 0.34, "tensile_surface_stress_averaged_over_directions_N_per_m": 0.5, "outer_atoms_move_out_from_slab_middle_A": {"Cl": -0.05}, "moment_within_spheres_of_topmost_atoms_μB": {"Gd": 6.95}, "their_moment_within_spheres_in_the_crystal_μB": {"Gd": 6.96}}, "ground_state": {"method": "r²SCAN+rVV10", "program": "dft", "energy_above_hull_meV_per_atom": 0, "magnetic_order": "ferromagnetic", "kind_of_order_is_decided_in_this_method": false}, "notes_on_the_results": {"notes": ["The remaining notes are on the crystal's structure and ground state.", "Learned potentials relaxed some other structures of this formula and put them higher, and DFT didn't calculate them, so one may still be lower.", "The magnetic order is undecided, since the lowest states are too close to rank with confidence."]}, "run_times": {"this_property": ["The learned potential PET-OMat, first guess at the structure, which DFT may not use (40 atoms): 14 s on 4 vCPUs (AMD EPYC).", "The learned potential PET-OMat, screening and relaxations of candidate slabs, 4 runs: from 84 s (at most 96 atoms, 1 face) to 6.8 min (at most 96 atoms, 10 faces) on 16 vCPUs (AMD EPYC), summing to 17 min.", "r²SCAN+rVV10 relaxation in a fixed cell, 7 runs (spin-polarised, cell with vacuum): from 45 s (40 atoms, 6 k-points, 9 steps) to 7.2 min (120 atoms, 2 k-points, 8 steps) on 16 vCPUs, summing to 24 min.", "r²SCAN+rVV10 relaxation in a fixed cell (200 atoms, 2 k-points, spin-polarised, cell with vacuum, 7 steps): 7.9 min on 32 vCPUs (Intel Xeon).", "r²SCAN+rVV10 single point, 15 runs (spin-polarised): from 14 s (40 atoms, 12 k-points) to 4.2 min (80 atoms, 6 k-points, cell with vacuum) on 16 vCPUs, summing to 17 min.", "r²SCAN+rVV10 single point (200 atoms, 4 k-points, spin-polarised, cell with vacuum): 7.4 min on 32 vCPUs (Intel Xeon).", "r²SCAN+rVV10 single point with band energies (200 atoms, 4 k-points, bands at 12 k-points, spin-polarised, cell with vacuum): 39 min on 32 vCPUs (Intel Xeon).", "r²SCAN+rVV10 single point with band energies, 5 runs (6 k-points, spin-polarised): from 18 s (40 atoms, bands at 1 k-point) to 6.6 min (80 atoms, bands at 17 k-points, cell with vacuum) on 16 vCPUs, summing to 14 min.", "HSE06 single point (40 atoms, 6 k-points, spin-polarised): 48 s on 32 vCPUs (Intel Xeon).", "HSE06 single point, 4 runs (spin-polarised, cell with vacuum): from 83 s (40 atoms, 4 k-points) to 16 min (120 atoms, 1 k-point) on 16 vCPUs, summing to 23 min.", "Together these used 55 vCPU-hours.", "These runs were for 4 cuts of its faces together."]}}